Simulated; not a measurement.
{"formula": "Mg2GaTaN4", "space_group": "Pmn2_1", "property": "phonon spectrum", "method": {"name": "harmonic phonons by finite displacements in r²SCAN", "program": "The DFT code for the forces and phonopy 4.13 for the interpolation, with our own scripts for the force constants and sums", "known_error": "In our tests of r²SCAN on insulators without moments, the highest optical frequency at Γ, without any longitudinal shift, was typically 1.3% from the measured one (91 crystals) and the entropy at 298 K 1.2% (62), with nine in ten within about 6 and 4%, but one soft polar mode was 30% too low."}, "notes": ["The force constants are from frozen waves at 8 distinct wavevectors, on a superlattice that is at least 10 Å across.", "The LO–TO splitting is from Born charges and ε∞ found by perturbation theory with r²SCAN.", "The optical frequencies at Γ are without the shift of the longitudinal modes.", "The sums over the modes are given whether or not the crystal survives to each temperature, and leave out anharmonicity and thermal expansion.", "An instability between the calculated wavevectors could be missed, as could a weak one to a uniform strain.", "The Debye temperature is that of a Debye spectrum with the same mean frequency, and can lie far from the usual one, which rests on the sound waves.", "The dispersion's lines are in the reciprocal axes of the conventional cell, and run from Γ up to the wave that doubles the primitive cell. A point with * is interpolated, which is least sure for the lowest branches, and can make a real mode imaginary. At ζ = 0 the longitudinal modes have their shift for that direction.", "Wavevectors q are in the reciprocal axes of the conventional cell.", "The values leave out spin–orbit coupling.", "The remaining notes are on the crystal's structure and ground state.", "The gap in r²SCAN is typically 20 to 30% too narrow, by our tests."], "structure": {"cell": {"a": 6.621, "b": 5.839, "c": 5.23}, "sites": [["Mg", "4b", 0.2497, 0.1668, 0], ["Ga", "2a", 0, 0.3329, 0.4935], ["Ta", "2a", 0, 0.6603, 0.9943], ["N", "2a", 0, 0.3493, 0.1199], ["N", "2a", 0, 0.6479, 0.6251], ["N", "4b", 0.2484, 0.8201, 0.096]], "relaxed_in": "r²SCAN", "starting_structure": "a calculated one from the Alexandria database"}, "values": {"has_imaginary_modes": false, "highest_frequency_cm-1": 852, "optical_frequencies_at_gamma_cm-1": [111, 133, 139, 168, 190, 201, 215, 216, 220, 223, 241, 244, 276, 298, 314, 322, 330, 355, 357, 368, 370, 455, 458, 460, 477, 502, 506, 511, 516, 527, 528, 558, 560, 563, 571, 576, 587, 629, 656, 679, 691, 695, 752, 824, 833], "highest_longitudinal_frequency_at_gamma_cm-1": 842, "frequencies_at_zone_boundary_cm-1": {"q = (0, 1/2, 0)": [67, 85, 101, 116, 121, 137, 154, 166, 197, 203, 216, 219, 223, 229, 247, 293, 299, 307, 309, 323, 340, 343, 375, 383, 452, 454, 480, 482, 502, 506, 509, 520, 530, 532, 554, 564, 565, 572, 576, 632, 635, 651, 690, 697, 709, 786, 842, 843], "q = (1/2, 0, 0)": [85, 85, 90, 90, 147, 147, 180, 180, 196, 196, 206, 206, 261, 261, 282, 282, 309, 309, 319, 319, 340, 340, 345, 345, 455, 455, 470, 470, 505, 505, 529, 529, 551, 551, 553, 553, 569, 569, 576, 576, 662, 662, 692, 692, 783, 783, 829, 829], "q = (0, 0, 1/2)": [97, 97, 102, 102, 116, 116, 163, 163, 164, 164, 197, 197, 220, 220, 246, 246, 264, 264, 337, 337, 377, 377, 386, 386, 457, 457, 488, 488, 508, 508, 530, 530, 531, 531, 546, 546, 567, 567, 601, 601, 640, 640, 697, 697, 762, 762, 845, 845], "q = (1/2, 0, 1/2)": [109, 109, 123, 123, 140, 140, 158, 158, 164, 164, 169, 169, 244, 244, 260, 260, 300, 300, 305, 305, 360, 360, 370, 370, 463, 463, 474, 474, 506, 506, 528, 528, 540, 540, 558, 558, 567, 567, 596, 596, 659, 659, 692, 692, 767, 767, 845, 845], "q = (1/2, 1/2, 0)": [111, 111, 114, 114, 137, 137, 174, 174, 190, 190, 201, 201, 278, 278, 284, 284, 300, 300, 305, 305, 331, 331, 344, 344, 450, 450, 484, 484, 507, 507, 519, 519, 542, 542, 561, 561, 567, 567, 584, 584, 660, 660, 699, 699, 755, 755, 840, 840], "q = (1/2, 1/2, 1/2)": [111, 111, 133, 133, 148, 148, 166, 166, 175, 175, 185, 185, 220, 220, 227, 227, 309, 309, 327, 327, 345, 345, 369, 369, 468, 468, 474, 474, 512, 512, 525, 525, 528, 528, 551, 551, 569, 569, 579, 579, 676, 676, 700, 700, 754, 754, 850, 850], "q = (0, 1/2, 1/2)": [112, 112, 112, 112, 140, 140, 172, 172, 173, 173, 188, 188, 211, 211, 221, 221, 246, 246, 353, 353, 361, 361, 393, 393, 470, 470, 483, 483, 506, 506, 515, 515, 529, 529, 546, 546, 573, 573, 594, 594, 638, 638, 715, 715, 752, 752, 851, 851]}, "dispersion_cm-1": {"(ζ, 0, 0)": {"ζ = 0": [0, 0, 0, 111, 133, 139, 168, 190, 201, 216, 220, 221, 223, 241, 244, 276, 300, 315, 322, 330, 355, 357, 368, 370, 455, 458, 460, 477, 502, 511, 516, 525, 527, 528, 560, 560, 563, 571, 576, 587, 656, 679, 691, 695, 752, 804, 824, 833], "ζ = 1/4*": [42, 45, 84, 122, 125, 136, 166, 190, 203, 212, 212, 221, 229, 249, 262, 276, 302, 318, 326, 328, 348, 351, 353, 356, 455, 457, 465, 474, 507, 509, 513, 530, 537, 539, 556, 558, 566, 571, 577, 583, 655, 674, 691, 694, 762, 799, 825, 832], "ζ = 1/2": [85, 85, 90, 90, 147, 147, 180, 180, 196, 196, 206, 206, 261, 261, 282, 282, 309, 309, 319, 319, 340, 340, 345, 345, 455, 455, 470, 470, 505, 505, 529, 529, 551, 551, 553, 553, 569, 569, 576, 576, 662, 662, 692, 692, 783, 783, 829, 829]}, "(0, ζ, 0)": {"ζ = 0": [0, 0, 0, 111, 133, 139, 168, 190, 201, 215, 218, 220, 223, 241, 244, 276, 298, 314, 322, 334, 355, 358, 368, 370, 455, 458, 460, 481, 502, 506, 511, 516, 527, 540, 558, 563, 571, 571, 587, 629, 633, 656, 679, 691, 704, 819, 824, 842], "ζ = 1/4*": [43, 50, 90, 108, 129, 136, 176, 178, 180, 207, 209, 221, 230, 238, 244, 285, 303, 312, 317, 321, 347, 354, 370, 378, 453, 454, 474, 480, 500, 507, 510, 518, 530, 536, 555, 564, 569, 571, 584, 629, 632, 654, 686, 698, 701, 799, 838, 842], "ζ = 1/2": [67, 85, 101, 116, 121, 137, 154, 166, 197, 203, 216, 219, 223, 229, 247, 293, 299, 307, 309, 323, 340, 343, 375, 383, 452, 454, 480, 482, 502, 506, 509, 520, 530, 532, 554, 564, 565, 572, 576, 632, 635, 651, 690, 697, 709, 786, 842, 843]}, "(0, 0, ζ)": {"ζ = 0": [0, 0, 0, 111, 133, 139, 168, 190, 201, 215, 216, 223, 224, 241, 244, 277, 298, 314, 322, 330, 357, 361, 368, 371, 458, 460, 477, 494, 502, 506, 511, 527, 528, 545, 558, 560, 570, 571, 576, 596, 629, 656, 679, 695, 752, 817, 824, 833], "ζ = 1/4*": [55, 56, 89, 113, 121, 129, 168, 171, 172, 205, 206, 211, 211, 237, 244, 258, 269, 306, 328, 334, 362, 375, 378, 381, 455, 460, 481, 492, 505, 509, 519, 527, 529, 538, 551, 558, 562, 570, 586, 603, 631, 651, 685, 701, 751, 789, 838, 842], "ζ = 1/2": [97, 97, 102, 102, 116, 116, 163, 163, 164, 164, 197, 197, 220, 220, 246, 246, 264, 264, 337, 337, 377, 377, 386, 386, 457, 457, 488, 488, 508, 508, 530, 530, 531, 531, 546, 546, 567, 567, 601, 601, 640, 640, 697, 697, 762, 762, 845, 845]}}, "density_of_states": {"bin_width_cm-1": 50, "percent_of_modes": [0, 3, 9, 10, 8, 6, 7, 7, 0, 8, 14, 11, 2, 5, 2, 3, 4, 0]}, "mean_frequency_cm-1": 412, "mean_frequency_by_element_cm-1": {"Mg": 329, "Ga": 223, "Ta": 187, "N": 557}, "debye_temperature_of_the_mean_frequency_K": 790, "widest_gap_cm-1": 57, "branch_groups": [{"branches": 24, "range_cm-1": [0, 393], "kinetic_energy_percent": {"Mg": 41, "Ga": 23, "Ta": 23, "N": 12}}, {"branches": 24, "range_cm-1": [450, 852], "kinetic_energy_percent": {"N": 88}}], "zero_point_energy_meV_per_atom": 76.6, "vibrational_free_energy_meV_per_atom": {"50 K": 76, "100 K": 75, "200 K": 68, "298 K": 55, "600 K": -21, "1000 K": -175}, "vibrational_entropy_J_per_K_mol_atoms": {"50 K": 0.8, "100 K": 3.5, "200 K": 10.2, "298 K": 16.4, "600 K": 30.7, "1000 K": 42.7}, "isochoric_heat_capacity_J_per_K_mol_atoms": {"50 K": 2.0, "100 K": 6.2, "200 K": 13.3, "298 K": 17.7, "600 K": 22.6, "1000 K": 24.1}, "isochoric_specific_heat_at_298_K_J_per_g_K": 0.4, "mean_on_site_force_constant_N_per_m": {"Mg": 173, "Ga": 255, "Ta": 640, "N": 280}, "rms_displacement_along_one_axis_at_298_K_Å": {"Mg": 0.074, "Ga": 0.065, "Ta": 0.057, "N": 0.071}, "rms_displacement_along_one_axis_at_0_K_Å": {"Mg": 0.05, "Ga": 0.037, "Ta": 0.027, "N": 0.051}, "rms_displacement_by_axis_at_298_K_Å": {"Mg": {"a": 0.071, "b": 0.07, "c": 0.08}, "Ga": {"a": 0.063, "b": 0.065, "c": 0.068}, "Ta": {"a": 0.053, "b": 0.054, "c": 0.062}, "N": {"a": 0.069, "b": 0.069, "c": 0.075}}}, "ground_state": {"method": "r²SCAN", "program": "dft", "energy_above_hull_meV_per_atom": 62, "magnetic_order": "none"}, "notes_on_the_results": {"notes": ["The zone's boundary is listed only where a wave doubles the cell. The softest mode there has 56% of its kinetic energy on Ta, 22% on Ga and 14% on N, and moves the atoms mostly along a."]}, "run_times": {"this_property": ["r²SCAN single point, 29 runs (16 atoms, 64 k-points): 17 to 32 s each on 4 vCPUs (AMD EPYC), summing to 12 min.", "r²SCAN single point, 90 runs (32 atoms, 32 k-points): 7 to 17 s each on 16 vCPUs (AMD EPYC), summing to 20 min.", "r²SCAN DFPT permittivity and Born charges with their ground state (16 atoms, 48 k-points, further k-points of its own for the field's response): 12 s on 16 vCPUs (AMD EPYC).", "phonopy, phonon spectrum and thermal properties from given force constants (16 atoms): 3 s on 4 vCPUs (AMD EPYC).", "phonopy, phonon density of states from given force constants (16 atoms): 2 s on 4 vCPUs (AMD EPYC).", "phonopy, phonon dispersion from given force constants (16 atoms): 2 s on 4 vCPUs (AMD EPYC).", "Together these used 6.1 vCPU-hours."]}}